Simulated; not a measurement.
{"formula": "AgAu2Zn4", "space_group": "P2_1/m", "property": "Bader charges", "method": {"name": "r²SCAN, with Bader's analysis of the density", "program": "our DFT code", "known_error": "In our tests on over 100 crystals, our DFT code's and VASP's mean charges of an element differed by 0.01 e in the median, and by about 0.3 e at most, in perchlorates, where our DFT code's match a calculation with all the electrons."}, "notes": ["Sites are numbered by element in the order of the structure's list, and are given only where an element's atoms differ by 0.05 e or more.", "A Bader charge is not an oxidation state: in a salt it's usually smaller, and in an alloy it also counts how the atoms share the space.", "Our own script averages the atoms' charges, and gives any maximum of the density on a bond between two like atoms of a non-metal or metalloid to those atoms.", "Electrons between the atoms, as in an electride, count as an atom's unless the density has a maximum there.", "The values leave out spin–orbit coupling."], "caution": "The crystal's structure or ground state is in some doubt; see the notes after the results.", "values": {"mean_charges_e": {"Ag": 0.01, "Au": -0.62, "Zn": 0.31}, "charges_of_unlike_sites_e": {"Au1": -0.54, "Au2": -0.71, "Zn1": 0.21, "Zn2": 0.37, "Zn3": 0.33}, "mean_basin_volumes_Å3": {"Ag": 16.9, "Au": 20.6, "Zn": 13.3}}, "structure": {"cell": {"a": 6.698, "b": 5.04, "c": 7.224, "beta": 114.27}, "sites": [["Ag", "2e", 0.2364, 0.25, 0.2132], ["Au", "2e", 0.6439, 0.25, 0.5736], ["Au", "2e", 0.7756, 0.25, 0.0125], ["Zn", "2e", -0.0031, 0.25, 0.4324], ["Zn", "2e", 0.0599, 0.25, 0.8122], ["Zn", "4f", 0.391, 0.0069, 0.7586]], "relaxed_in": "r²SCAN", "starting_structure": "a calculated one from the Alexandria database"}, "ground_state": {"method": "r²SCAN", "program": "our DFT code", "energy_above_hull_meV_per_atom": 72, "magnetic_order": "none"}, "notes_on_the_results": {"notes": ["The remaining notes are on the crystal's structure and ground state.", "Another structure of this formula, one from Alexandria in space group R-3m, lies 71 meV per atom below the crystal."]}, "run_times": {"this_property": ["Our DFT code, r²SCAN single point with Bader charges (14 atoms, 420 k-points): 32 s on 16 vCPUs (Intel Xeon)."]}}